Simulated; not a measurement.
{"formula": "CaLa2Rh4Sn3", "space_group": "P-4m2", "property": "orbital make-up of the electronic states", "method": {"name": "r²SCAN, with Löwdin's projections of the states", "program": "our DFT code", "known_error": "In our tests on 61 crystals, our DFT code and VASP agreed within 0.05 eV on a centre and 1 point on a share nine times in ten, but another choice of orbitals often changes a share by 10 to 60% of itself, and typically moves a centre by 0.1 eV, or by 0.3 for an early metal's d and 0.7 for a metal's p."}, "notes": ["Our DFT code projects the states on free atoms' orbitals, made orthogonal by Löwdin's method, and our own script averages over energy, so counts and shares are approximate.", "A shell's centre is the mean energy of the middle 80% of its filled states, over all its element's atoms, and its marks are the means around their 10% and 90% points. Its count includes its share of the bonds, so a formally empty shell has one too.", "Energies are from the Fermi level, and states are counted down to −12 eV, or −17 for La 5d, Sn 5s and Sn 5p. A shell may have gaps between its marks, so its centre is a mean and needn't be a level. Weight in a distant band can pull a mark far out, and the centre too.", "Densities of states are of both spins, and are converged to about 5%, except beside narrow peaks and in dips. Those at the Fermi level are averaged over about 0.1 eV, so beside a steep edge they take in its tail.", "The rest of the states lies in shells that aren't named, such as most elements' outer s, or in no orbital, as between the atoms. Most metals' empty p shells aren't projected on, so their neighbours' counts and shares take in part of that weight.", "The empty d shell of Ca is projected on for the shares, and not for the counts.", "The d shells of Ca and La are wide enough to take in part of the neighbours' states, so their weight in the filled states and at the Fermi level can be too high.", "The f shell of La is empty in the free atom, so its count is mixed in from other states, and its weight in the filled states and at the Fermi level depends much on the projection.", "These states are calculated without spin–orbit coupling, which would split Sn 5p."], "values": {"filled_shells": {"La 5d": {"electrons_per_atom": 2.0, "centre_eV": -2.29, "lower_mark_eV": -6.1, "upper_mark_eV": -0.3}, "La 4f": {"electrons_per_atom": 0.2, "centre_eV": -1.67, "lower_mark_eV": -3.7, "upper_mark_eV": -0.2}, "Rh 4d": {"electrons_per_atom": 8.5, "centre_eV": -2.29, "lower_mark_eV": -3.8, "upper_mark_eV": -1.2}, "Sn 5s": {"electrons_per_atom": 1.4, "centre_eV": -7.92, "lower_mark_eV": -8.6, "upper_mark_eV": -4.4}, "Sn 5p": {"electrons_per_atom": 2.8, "centre_eV": -2.88, "lower_mark_eV": -4.4, "upper_mark_eV": -0.6}}, "states_at_the_fermi_level_per_eV_per_atom": 0.66, "mean_states_per_eV_per_atom_in_ranges_from_the_fermi_level": {"−1.5 to 0 eV": 0.58, "−0.3 to 0 eV": 0.58, "0 to 0.3 eV": 0.65, "0 to 1.5 eV": 0.68}, "shares_at_the_fermi_level_percent": {"Rh 4d": 31, "La 5d": 26, "Sn 5p": 24, "Ca 3d": 6, "La 4f": 3, "Sn 5s": 2, "the rest": 8}, "states_at_the_fermi_level_per_eV_per_atom_of_its_element": {"Ca 3d": 0.38, "La 5d": 0.86, "La 4f": 0.088, "Rh 4d": 0.51, "Sn 5s": 0.039, "Sn 5p": 0.53}}, "structure": {"cell": {"a": 4.42, "c": 11.434}, "sites": [["Ca", "1a", 0, 0, 0], ["La", "2g", 0, 0.5, 0.262], ["Rh", "1c", 0.5, 0.5, 0.5], ["Rh", "1d", 0, 0, 0.5], ["Rh", "2g", 0, 0.5, 0.8518], ["Sn", "1b", 0.5, 0.5, 0], ["Sn", "2g", 0, 0.5, 0.6232]], "relaxed_in": "r²SCAN", "starting_structure": "a calculated one from the Alexandria database"}, "ground_state": {"method": "r²SCAN", "program": "our DFT code", "energy_above_hull_meV_per_atom": 66, "magnetic_order": "none"}, "notes_on_the_results": {"notes": ["Within 1.5 eV of the Fermi level the density of states, per eV and atom and averaged over about 0.1 eV, is highest (1.23) at the lower end of that range. Within 1.5 eV of the Fermi level it is lowest (0.41) at −0.95 eV."]}, "run_times": {"this_property": ["Our DFT code, r²SCAN single point with density of states, 2 runs (10 atoms, 192 k-points, 1,350-point k-mesh for the density of states): 31 to 43 s each on 16 vCPUs (AMD EPYC).", "Of these, the runs added for the analysis of the shells (methods run: r²SCAN) used 8.3 vCPU-minutes.", "Of these, the runs added for the analysis of the Fermi level (methods run: r²SCAN) used 11 vCPU-minutes.", "A calculation may also rest on runs that weren't added for it."]}}